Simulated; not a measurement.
{"formula": "Ca5Ga2Sb6", "space_group": "Pbam", "property": "point defect", "of": {"defect": "Ca vacancy", "site": ["Ca", "4g", 0.0914, 0.2475, 0]}, "method": {"name": "r²SCAN+rVV10 supercell at one k-point, searched from several starting structures in PBEsol, corrected for its size, and set against HSE06's band edges", "program": "VASP 6.6.1, with our DFT code for the band edges and the permittivity, and pydefect 0.10.1 for the correction"}, "notes": ["Two or more of the vacancy's holes can bond the anions around it in many ways, and the search began from few of those. In our tests on cations' vacancies a wider one lowered some states by over 1 eV, and changed the stable charges of 25 of 38, mostly by adding a positive one low in the gap. So at the charges that hold that many holes the energy may be too high, and a stable charge or a level may be missing or wrong. Whether a charge more positive than −1 is stable isn't known, since that turns on an energy that this method can't give.", "The remaining notes are on the crystal's structure and ground state.", "The ground state's band edges weren't searched for again with spin–orbit coupling, so its gap with that may be too wide. The ground state's two gaps alone don't show whether spin–orbit coupling has inverted the bands."], "caution": "Some of these results are doubtful; see the notes after them.", "values": {"host_band_gap_eV": 0.37, "stable_charges": [-1, -2], "further_charges_may_be_stable": true, "transition_levels": [{"charges": "-1/-2", "above_valence_band_eV": null, "below_conduction_band_eV": null}], "formation_energy_with_fermi_level_at_valence_band_top_eV": {"-1": null, "-2": 1.41}, "formation_energy_with_fermi_level_in_mid_gap_eV": 1.04, "growth_for_these_energies": {"favours_the_defect": "most", "chemical_potentials_from_elements_at_0_K_eV": {"Ca": -2.23}, "in_equilibrium_with": ["elemental Sb", "solid GaSb from the Materials Project"]}, "opposite_growth": {"chemical_potentials_from_elements_at_0_K_eV": {"Ca": -1.93}, "in_equilibrium_with": ["solid Ca₁₁GaSb₉ from the Materials Project", "solid CaGaSb from Alexandria"], "adds_to_formation_energy_eV": 0.3}}, "structure": {"cell": {"a": 12.056, "b": 13.959, "c": 4.439}, "sites": [["Ca", "2a", 0, 0, 0], ["Ca", "4g", 0.0914, 0.2475, 0], ["Ca", "4g", 0.1726, 0.516, 0], ["Ga", "4h", 0.1704, 0.7113, 0.5], ["Sb", "4g", 0.1624, 0.8219, 0], ["Sb", "4h", 0.0242, 0.4002, 0.5], ["Sb", "4h", 0.1553, 0.0922, 0.5]], "relaxed_in": "r²SCAN+rVV10", "starting_structure": "a calculated one from the Materials Project"}, "ground_state": {"method": "r²SCAN+rVV10", "program": "our DFT code", "energy_above_hull_meV_per_atom": 0, "magnetic_order": "none"}, "notes_on_the_results": {"notes": ["Charges from +2 to −2 were calculated, in a supercell of 78 atoms whose images lie 12.1 Å apart. There, at one mean-value k-point, away from Γ, VASP relaxed twelve defect structures with PBEsol, and then, with r²SCAN+rVV10, the best at each charge that the defect held. A relaxation stops, often at its first step in the second functional, once it is predicted to gain under 4 meV more in the first or 8 meV in the second, and that gain is counted. One that runs out of steps may have up to 50 meV left. The size correction (after Kumagai and Oba) uses a static permittivity of 17 to 21 by axis, from our DFT code's perturbation theory with r²SCAN. That functional gives this crystal a direct gap of only 0.14 eV, so the permittivity is a rough one, from a coarse k-mesh that avoids the points of high symmetry. Of three sites it is on the one that is lowest at a charge of 0, by 0.02 and 0.03 eV in PBEsol. Its other charges were started only there, and on another site its levels may differ.", "Aligned by the mean electrostatic potential, HSE06's valence-band top lies 0.13 eV below r²SCAN+rVV10's, and its conduction-band bottom 0.14 eV above r²SCAN+rVV10's, whose gap is 0.09 eV with the supercell's settings. These values leave out spin–orbit coupling, which narrows the ground state's gap by 0.04 eV. Unless it is said below, a deep level stays put while those edges move, so its depth changes by that edge's shift.", "The level (−1/−2) isn't settled: at a charge of −1, its hole might trap itself in so polar a crystal, and no distortion that would trap it was calculated. It isn't known whether the defect can turn positive.", "At a charge of −2, its 6 nearest Sb (at first 3.14 to 3.21 Å away) move by up to 0.1 Å outwards and 0.1 Å inwards, its nearest Ca (at first 3.63 Å away) moves about 0.2 Å inwards, and its 2 nearest Ga (at first 3.66 Å away) move about 0.1 Å inwards.", "These further numbers aren't settled. A state at a charge of −1 isn't counted, since a carrier might trap itself more deeply. If it is counted, then by r²SCAN+rVV10's own states, at 0, −1 and −2, (0/−1) lies 0.17 eV inside the valence band, and (−1/−2) lies 0.02 eV above the valence-band top. A carrier in a wide orbital is counted from its band edge there, and moves with it from r²SCAN to HSE06. The energy of so spread a hole depends on the cell. At its one k-point, the perfect crystal's highest filled level lies 0.29 eV below the valence-band top.", "These numbers aren't settled, and are only for information. With the Fermi level at the valence-band top, the formation energy came out at 1.33 eV or less at a charge of 0 and 1.35 eV or less at −1. A bound isn't a run's energy, but that of the next charge with a weakly bound carrier added.", "The remaining notes are on the crystal's structure and ground state.", "In r²SCAN+rVV10, a gap as narrow as this crystal's is often half the real one, or less."], "on_the_method": {"known_error": "This sort of defect wasn't checked systematically, but donors' levels deeper than 0.1 eV were 0.4 eV from measured ones on average, and anion vacancies' 0.6 eV; formation energies were 0.5 eV off for Schottky and Frenkel pairs, nearly all in halides, and a like calculation of neutral oxygen vacancies was 0.8 eV off."}}, "run_times": {"this_property": ["Our DFT code, r²SCAN single point (26 atoms, 12 k-points): 32 s on 4 vCPUs (AMD EPYC).", "Our DFT code, r²SCAN single point (26 atoms, 81 k-points): 24 s on 16 vCPUs (AMD EPYC).", "Our DFT code, r²SCAN single point with band energies, 4 runs (26 atoms, 40 k-points): from 21 s (bands at 7 k-points) to 43 s (bands at 71 k-points) on 16 vCPUs (AMD EPYC), summing to 1.8 min.", "Our DFT code, HSE06 single point with band energies, 3 runs (26 atoms, 12 k-points): from 6.2 min (bands at 3 k-points) to 8.9 min (bands at 6 k-points) on 32 vCPUs (AMD EPYC), summing to 22 min.", "Our DFT code, r²SCAN single point with band energies (26 atoms, 32 k-points, bands at 4 k-points): 18 s on 16 vCPUs (AMD EPYC).", "Our DFT code, r²SCAN DFPT permittivity and Born charges with their ground state (26 atoms, 12 k-points): 11 min on 16 vCPUs (AMD EPYC).", "Our DFT code, r²SCAN DFPT Γ-point phonons with their ground state (26 atoms, 12 k-points): 43 min on 16 vCPUs (AMD EPYC).", "pydefect, finite-size charge corrections, 10 runs: 2 to 3 s each on 4 vCPUs (AMD EPYC), summing to 29 s.", "Its runs, timed or not, include those on the perfect crystal, and any on an element, but not those behind its hull of competing phases."]}}